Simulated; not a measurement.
{"formula": "Ag5AsSe4", "space_group": "P1", "property": "Seebeck coefficient against doping and temperature", "of": {"carriers": "holes"}, "method": {"name": "Boltzmann equation at a constant relaxation time, on r²SCAN's bands with spin–orbit coupling and without rVV10", "program": "The DFT code and BoltzTraP2 26.3.1", "known_error": "In our only tests with gaps over 1 eV in r²SCAN, on three oxides and TiCoSb, whose gaps reach 2.2 eV, it fell short of all 14 measured coefficients, typically by a third."}, "notes": ["BoltzTraP2 interpolated the bands from 618 k-points that symmetry leaves distinct, and misses further points near the edges by about 1 meV.", "Each mass is that of one parabolic band with as many holes and the same conductivity or Seebeck coefficient. Those are of the holes alone, and count the undoped crystal's own among them.", "The values without an axis are for grains of all orientations side by side. In so low a symmetry the axes are the conductivity's principal ones, which are found anew at each doping and temperature.", "While one sign of carrier conducts, the coefficient depends on how the relaxation time changes with energy, and not on its length. The second set of values has scattering in proportion to the density of states, which in doped crystals missed measurements by more, nearly always falling short, and sometimes had the wrong sign.", "The highest power factor is sought among the dopings of 10¹⁷ to 10²¹ per cm³ that give the coefficient the carriers' own sign, and leave the Fermi level within 0.5 eV of the gap.", "Doping only moves the Fermi level in the static crystal's bands, which is crude at 10²¹ per cm³. Phonon drag and polarons are left out, and whether the crystal can be so doped or so heated isn't calculated.", "The remaining notes are on the crystal's structure and ground state.", "r²SCAN+rVV10 puts Cu's and Ag's filled d levels too high, so such a compound's gap is typically 0.6 to 1.1 eV too narrow, and can close."], "caution": "Some of these results are doubtful; see the notes after them.", "values": {"net_doping_per_cm3": [1e+18, 1e+19, 1e+20, 1e+21], "seebeck_coefficient_microvolt_per_K": {"300 K": [539, 343, 161, 37], "600 K": [628, 430, 237, 74], "900 K": [522, 480, 286, 110]}, "seebeck_coefficient_with_scattering_by_density_of_states_microvolt_per_K": {"300 K": [467, 273, 108, 8], "600 K": [566, 369, 179, 24], "900 K": [338, 418, 227, 50]}, "seebeck_coefficient_by_axis_microvolt_per_K": {"best conducting": {"300 K": [543, 346, 164, 33], "600 K": [627, 429, 234, 63], "900 K": [588, 472, 276, 92]}, "second": {"300 K": [533, 336, 154, 26], "600 K": [618, 420, 226, 69], "900 K": [495, 474, 281, 117]}, "third": {"300 K": [515, 321, 162, 91], "600 K": [695, 498, 316, 153], "900 K": [177, 565, 380, 192]}}, "conductivity_over_relaxation_time_1e18_per_ohm_m_s": {"300 K": [0.029, 0.29, 2.7, 17], "600 K": [0.023, 0.23, 2.2, 15], "900 K": [0.02, 0.18, 1.7, 12]}, "conductivity_over_relaxation_time_by_axis_1e18_per_ohm_m_s": {"best conducting": {"300 K": [0.061, 0.61, 5.8, 35], "600 K": [0.048, 0.48, 4.6, 30], "900 K": [0.04, 0.37, 3.5, 24]}, "second": {"300 K": [0.023, 0.23, 2.1, 10], "600 K": [0.017, 0.17, 1.6, 9.3], "900 K": [0.015, 0.12, 1.2, 8.2]}, "third": {"300 K": [0.0038, 0.037, 0.29, 4.4], "600 K": [0.0035, 0.035, 0.35, 4.5], "900 K": [0.0064, 0.04, 0.41, 4.6]}}, "undoped_seebeck_coefficient_microvolt_per_K": {"600 K": -428, "900 K": -345}, "undoped_seebeck_coefficient_with_scattering_by_density_of_states_microvolt_per_K": {"600 K": -707, "900 K": -477}, "undoped_seebeck_coefficient_by_axis_microvolt_per_K": {"best conducting": {"600 K": -218, "900 K": -196}, "second": {"600 K": -810, "900 K": -583}, "third": {"600 K": -387, "900 K": -337}}, "undoped_conductivity_over_relaxation_time_1e18_per_ohm_m_s": {"600 K": 0.00024, "900 K": 0.014}, "undoped_conductivity_over_relaxation_time_by_axis_1e18_per_ohm_m_s": {"best conducting": {"600 K": 0.00034, "900 K": 0.019}, "second": {"600 K": 0.00021, "900 K": 0.012}, "third": {"600 K": 0.00016, "900 K": 0.0096}}, "undoped_carriers_of_each_sign_per_cm3": {"600 K": 3000000000000000.0, "900 K": 2.1e+17}, "fermi_level_below_the_valence_band_top_eV": {"300 K": [-0.1, -0.03, 0.04, 0.2], "600 K": [-0.26, -0.14, -0.01, 0.18], "900 K": [-0.44, -0.26, -0.08, 0.15]}, "conductivity_mass_in_electron_masses": {"300 K": [0.96, 0.96, 1.0, 1.7], "600 K": [1.2, 1.2, 1.3, 1.9], "900 K": [1.6, 1.6, 1.7, 2.3]}, "seebeck_mass_in_electron_masses": {"300 K": [1.4, 1.4, 1.5, 1.2], "600 K": [1.4, 1.4, 1.4, 1.3], "900 K": [1.4, 1.4, 1.4, 1.3]}, "highest_power_factor_over_relaxation_time_1e10_W_per_m_K2_s": {"300 K": 7.1, "600 K": 14, "900 K": 18}, "doping_at_that_power_factor_per_cm3": {"300 K": 1e+20, "600 K": 2e+20, "900 K": 4e+20}, "seebeck_coefficient_at_that_power_factor_microvolt_per_K": {"300 K": 153, "600 K": 171, "900 K": 178}, "gap_of_these_bands_eV": 1.06}, "structure": {"cell": {"a": 4.361, "b": 6.647, "c": 7.8, "alpha": 94.12, "beta": 91.54, "gamma": 80.26}, "sites": [["Ag", "1a", 0, 0, 0], ["Ag", "1a", -0.3231, 0.2963, 0.6479], ["Ag", "1a", 0.2505, 0.983, 0.6653], ["Ag", "1a", 1.1072, 0.5625, 0.8159], ["Ag", "1a", 0.4352, -0.0041, 0.2994], ["As", "1a", 0.1121, 0.5599, 0.3138], ["Se", "1a", -0.0777, 0.2426, 0.3501], ["Se", "1a", 0.4154, 0.2237, 0.9179], ["Se", "1a", 0.8449, 0.7511, 0.5593], ["Se", "1a", 0.7465, 0.7, 0.0988]], "relaxed_in": "r²SCAN+rVV10", "starting_structure": "a calculated one from the Alexandria database"}, "ground_state": {"method": "r²SCAN+rVV10", "program": "dft", "energy_above_hull_meV_per_atom": 28, "magnetic_order": "none"}, "notes_on_the_results": {"notes": ["The undoped crystal's own electrons and holes change the coefficient by 10 μV/K or more up to 10¹⁸ per cm³ at 900 K, and the second set's often at heavier doping and lower temperature too. Those values hang on the gap, and on giving electrons and holes the same relaxation time. r²SCAN usually makes a gap too narrow. HSE06 gives these bands a gap of 1.52 eV.", "The bands have a gap of 1.06 eV, against a gap of 1.08 eV without spin–orbit coupling.", "Within 0.3 eV of their top, the valence bands have maxima at the zone-boundary point k = (0, 0.5, 0) (one valley). Here k is in the reciprocal axes of the conventional cell. Valleys with a barrier of under 15 meV between them count as one.", "The undoped values hang on the gap, and the coefficient above all on the assumption that electrons and holes have the same relaxation time. At 600 K they hold only for a perfect crystal, since a real one's defects can outnumber so few carriers. At 600 K the coefficient can be tens of μV/K off, since the sums count no state over 18 kT from the Fermi level. At 300 K the gap is too wide for the sums to give them.", "The remaining notes are on the crystal's structure and ground state.", "The crystal's relaxation moved far from the starting structure."]}, "run_times": {"this_property": ["r²SCAN single point (10 atoms, 48 k-points): 17 s on 4 vCPUs (AMD EPYC).", "r²SCAN single point (10 atoms, 180 k-points): 20 s on 16 vCPUs (AMD EPYC).", "r²SCAN single point with band energies (10 atoms, 48 k-points, bands at 154 k-points): 18 s on 16 vCPUs (AMD EPYC).", "r²SCAN single point with band energies, 3 runs (10 atoms, 48 k-points): from 20 s (bands at 15 k-points) to 31 s (bands at 44 k-points) on 4 vCPUs (AMD EPYC), summing to 78 s.", "r²SCAN+SOC single point with band energies, 5 runs (10 atoms, 48 k-points): from 73 s (bands at 149 k-points) to 2.1 min (bands at 148 k-points) on 16 vCPUs (Intel Xeon), summing to 7.6 min.", "BoltzTraP2, band interpolation and Boltzmann transport (10 atoms, 14 bands, 618 irreducible k-points): 9 s on 4 vCPUs (Intel Xeon).", "BoltzTraP2, band interpolation and search for valleys (10 atoms, 14 bands, 618 irreducible k-points): 5 s on 4 vCPUs (Intel Xeon).", "Together these used 2.3 vCPU-hours."]}}